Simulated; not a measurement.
{"formula": "C16H20Cl2N4O4", "space_group": "C2", "property": "electric field gradients and quadrupole couplings", "method": {"name": "r²SCAN+rVV10", "program": "dft", "known_error": "In our tests on 74 crystals, 83 quadrupole couplings of various elements lay typically 10% from the measured ones, and within 25% four times in five, though small ones can be far off."}, "notes": ["The gradients are for atoms at rest. Vzz is the tensor's principal value of largest size. A coupling is the size of eQVzz/h, for the isotope's tabulated quadrupole moment Q (Stone, IAEA, INDC(NDS)-0833, 2021). A site's number counts its element's sites in the structure's order.", "Our tests had no ²H, and no ¹⁴N in a molecule. Where water or a CH₃, NH₃ or NH₄ group turns, a measured coupling is an average, and can be far smaller.", "The remaining notes are on the crystal's structure and ground state.", "In a crystal of molecules, the gap in r²SCAN+rVV10 was typically 35 to 45% narrower than by G₀W₀ in our tests."], "caution": "Some of these results are doubtful; see the notes after them.", "values": {"sites": {"C1": {"Vzz_1e21_V_per_m2": 2.51, "asymmetry": 0.91}, "C2": {"Vzz_1e21_V_per_m2": -2.23, "asymmetry": 0.64}, "C3": {"Vzz_1e21_V_per_m2": -2.59, "asymmetry": 0.21}, "C4": {"Vzz_1e21_V_per_m2": -2.64, "asymmetry": 0.36}, "C5": {"Vzz_1e21_V_per_m2": 2.23, "asymmetry": 0.45}, "C6": {"Vzz_1e21_V_per_m2": 2.24, "asymmetry": 0.43}, "C7": {"Vzz_1e21_V_per_m2": 3.1, "asymmetry": 0.16}, "C8": {"Vzz_1e21_V_per_m2": 3.0, "asymmetry": 0.14}, "H1": {"Vzz_1e21_V_per_m2": 3.31, "asymmetry": 0.11, "isotope": "2H", "quadrupole_coupling_size_MHz": 0.229, "highest_NQR_line_MHz": 0.178}, "H2": {"Vzz_1e21_V_per_m2": 2.4, "asymmetry": 0.05, "isotope": "2H", "quadrupole_coupling_size_MHz": 0.166, "highest_NQR_line_MHz": 0.126}, "H3": {"Vzz_1e21_V_per_m2": 2.54, "asymmetry": 0.14, "isotope": "2H", "quadrupole_coupling_size_MHz": 0.176, "highest_NQR_line_MHz": 0.138}, "H4": {"Vzz_1e21_V_per_m2": 2.44, "asymmetry": 0.19, "isotope": "2H", "quadrupole_coupling_size_MHz": 0.168, "highest_NQR_line_MHz": 0.134}, "H5": {"Vzz_1e21_V_per_m2": 3.31, "asymmetry": 0.11, "isotope": "2H", "quadrupole_coupling_size_MHz": 0.229, "highest_NQR_line_MHz": 0.178}, "H6": {"Vzz_1e21_V_per_m2": 2.94, "asymmetry": 0.06, "isotope": "2H", "quadrupole_coupling_size_MHz": 0.203, "highest_NQR_line_MHz": 0.156}, "H7": {"Vzz_1e21_V_per_m2": 2.92, "asymmetry": 0.06, "isotope": "2H", "quadrupole_coupling_size_MHz": 0.202, "highest_NQR_line_MHz": 0.154}, "H8": {"Vzz_1e21_V_per_m2": 3.35, "asymmetry": 0.16, "isotope": "2H", "quadrupole_coupling_size_MHz": 0.232, "highest_NQR_line_MHz": 0.183}, "H9": {"Vzz_1e21_V_per_m2": 2.81, "asymmetry": 0.06, "isotope": "2H", "quadrupole_coupling_size_MHz": 0.194, "highest_NQR_line_MHz": 0.149}, "H10": {"Vzz_1e21_V_per_m2": 2.82, "asymmetry": 0.05, "isotope": "2H", "quadrupole_coupling_size_MHz": 0.195, "highest_NQR_line_MHz": 0.148}, "O1": {"Vzz_1e21_V_per_m2": -11.5, "asymmetry": 0.97, "isotope": "17O", "quadrupole_coupling_size_MHz": 7.14, "highest_NQR_line_MHz": 1.9}, "O2": {"Vzz_1e21_V_per_m2": 17.0, "asymmetry": 0.99, "isotope": "17O", "quadrupole_coupling_size_MHz": 10.5, "highest_NQR_line_MHz": 2.79}, "N1": {"Vzz_1e21_V_per_m2": -4.04, "asymmetry": 0.84, "isotope": "14N", "quadrupole_coupling_size_MHz": 1.99, "highest_NQR_line_MHz": 1.92}, "N2": {"Vzz_1e21_V_per_m2": -4.52, "asymmetry": 0.74, "isotope": "14N", "quadrupole_coupling_size_MHz": 2.24, "highest_NQR_line_MHz": 2.09}, "Cl": {"Vzz_1e21_V_per_m2": 4.07, "asymmetry": 0.95, "Vzz_axis": "towards a neighbouring H", "isotope": "35Cl", "quadrupole_coupling_size_MHz": 8.04, "highest_NQR_line_MHz": 4.59}}}, "structure": {"cell": {"a": 12.986, "b": 7.414, "c": 9.433, "beta": 104.64}, "sites": [["C", "4c", 0.0607, 0, 0.0337], ["C", "4c", 0.0838, 0.9925, 0.1976], ["C", "4c", 0.1194, 0.8756, 0.4199], ["C", "4c", 0.1197, 0.064, 0.433], ["C", "4c", 0.1405, 0.7627, 0.5413], ["C", "4c", 0.1417, 0.1469, 0.5697], ["C", "4c", 0.163, 0.8453, 0.6772], ["C", "4c", 0.1637, 0.034, 0.6909], ["H", "4c", -0.0023, 0.4782, 0.145], ["H", "4c", 0.0952, 0.1245, 0.0017], ["H", "4c", 0.0899, 0.7106, 0.2262], ["H", "4c", 0.0933, 0.2655, 0.2594], ["H", "4c", 0.1064, 0.476, 0.0985], ["H", "4c", 0.1395, 0.6174, 0.5295], ["H", "4c", 0.142, 0.2921, 0.5828], ["H", "4c", 0.178, 0.8514, 0.0096], ["H", "4c", 0.1791, 0.762, 0.7746], ["H", "4c", 0.182, 0.0944, 0.799], ["O", "4c", 0.0757, 0.4815, 0.1839], ["O", "4c", 0.0999, 0.8436, 0.9826], ["N", "4c", 0.097, 0.8383, 0.2722], ["N", "4c", 0.097, 0.131, 0.2912], ["Cl", "4c", 0.1655, 0.4308, 0.911]], "relaxed_in": "r²SCAN+rVV10", "starting_structure": "a measured one from the Crystallography Open Database"}, "ground_state": {"method": "r²SCAN+rVV10", "program": "dft", "energy_above_hull_meV_per_atom": 168, "magnetic_order": "none"}, "notes_on_the_results": {"notes": ["By Löwdin's projections, Cl's p orbital along the axis of Vzz holds 1.82 electrons, and the two across it 1.92 each on average. These counts move charge from anions to cations, so they compare only between sites with like neighbours, and to about 0.03 electron. In our tests an imbalance of under 0.2 electron followed the gradient poorly.", "Where the asymmetry is near 1, Vzz's sign and axis say little."]}, "run_times": {"this_property": ["r²SCAN+rVV10 single point with electric field gradients (46 atoms, 100 k-points): 20 s on 16 vCPUs (AMD EPYC).", "r²SCAN+rVV10 single point (46 atoms, 100 k-points): 41 s on 16 vCPUs (AMD EPYC).", "Together these used 16 vCPU-minutes."]}}